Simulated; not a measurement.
{"formula": "Fr2USe4", "space_group": "I4/mmm", "property": "refractive index and optical absorption", "method": {"name": "r²SCAN+rVV10 by independent particles, moved to HSE06's gap, without excitons, local fields, phonons or spin–orbit coupling", "program": "dft", "known_error": "In our test on PbTe, whose gap spin–orbit coupling nearly closes, this method falsely made it a solar cell of 28% efficiency."}, "notes": ["The onsets share the error of HSE06's gap. In our three tests on gaps that end in an empty f level, HSE06 without spin–orbit coupling lay 0 to 1.1 eV above the measured optical gap.", "Coordinates of k are in the reciprocal axes of the conventional cell.", "The remaining notes are on the crystal's structure and ground state.", "Nearly all the compounds of Fr from which the hull is built are copies of like elements' compounds, so a missing competing phase is likelier than usual.", "The ground state's two gaps alone don't show whether spin–orbit coupling has inverted the bands.", "With spin–orbit coupling a gap in r²SCAN+rVV10 is usually too narrow, unless the bands are inverted, so it needn't be nearer the real one than the gap without."], "caution": "Some of these results are doubtful; see the notes after them.", "structure": {"cell": {"a": 5.432, "c": 18.074}, "sites": [["Fr", "4e", 0, 0, 0.3501], ["U", "2a", 0, 0, 0], ["Se", "4c", 0, 0.5, 0], ["Se", "4e", 0, 0, 0.1436]], "relaxed_in": "r²SCAN+rVV10", "starting_structure": "a guess, made by putting other elements into another crystal's structure, with its cell estimated from like compounds, by learned potentials and a fit to DFT's volumes"}, "values": {"refractive_index_at_long_wavelengths": 2.95, "electronic_permittivity": 8.71, "refractive_index_at_589_nm": 2.1, "refractive_index_at_589_nm_by_polarisation": {"across c": 1.89, "along c": 2.51}, "birefringence_at_long_wavelengths": 0.549, "birefringence_at_589_nm": 0.622, "abbe_number": null, "onset_of_direct_absorption_at_1_per_μm_eV": 0.95, "onset_above_band_gap_eV": 0.02, "onset_of_direct_absorption_at_10_per_μm_eV": 1.07, "direct_absorption_at_589_nm_per_μm": 18, "efficiency_of_an_ideal_solar_cell_0.5_μm_thick_by_direct_absorption_percent": 30.1}, "ground_state": {"method": "r²SCAN+rVV10", "program": "dft", "energy_above_hull_meV_per_atom": 22, "magnetic_order": "none"}, "notes_on_the_results": {"notes": ["Spin–orbit coupling takes much of HSE06's gap, so this spectrum, which lacks it, may be far from the real one.", "Every transition is moved up by 0.50 eV, which makes the least direct gap 0.93 eV, as in HSE06. That is also its band gap.", "The transition across r²SCAN+rVV10's least direct gap, at the zone-boundary point k = (0.5, 0.5, 0), is forbidden or nearly so: its Kane energy 2|p|²/m is under 0.01 eV. The first transition at that point whose mean Kane energy is 1 eV or more lies 0.06 eV higher.", "Some polarisation reaches 1 per μm at 0.95 eV, and at 1.63 eV all of them do, a spread of 0.68 eV. By axis, it is first reached at 0.95 eV across c and 1.63 eV along c.", "Up to 8 eV, the mean ε₂, smoothed by 0.1 eV, has peaks of 12 at 1.3 eV, 4.1 at 1.9 eV, 6.4 at 4.7 eV and 5.0 at 7.6 eV.", "Light of 589 nm lies above the direct gap, so the index there is the real part of a complex one, which we haven't tested and which can change fast with the wavelength. The mean index doesn't rise from 656 nm to 486, where it is 2.20 and 2.03, so it has no Abbe number.", "Sunlight (AM1.5G) offers 51.8 mA/cm² above the band gap of 0.93 eV, of which a film 500 nm thick on a mirror, with no reflection at its front, absorbs 50.9. With only the radiative loss of a perfect absorber with that gap, a film's efficiency would be 30.1%. That is as uncertain as the absorption near the edge.", "The shift exceeds the gap that it corrects, so the strength of the absorption near the edge is uncertain. With an empty 5f shell, the real absorption can begin far under HSE06's gap. UO₃'s begins about 1 eV under it (Wei et al., Chem. Sci. 16, 6744, 2025), and uranyl salts absorb from 2.5 eV (Skrodzki et al., Sci. Rep. 8, 11629, 2018), though our HSE06 gives UO₂F₂ a gap of 5.0 eV. If p, d or f levels of uranium form a band edge, spin–orbit coupling mixes them, which can brighten a weak or forbidden transition, though not one that parity forbids, and can shrink the spread between polarisations. r²SCAN+rVV10 misplaces the f levels of uranium, so the transitions from or to them are unreliable.", "Spin–orbit coupling, which is left out, narrows the least direct gap by 0.45 eV, and may move the onsets by as much. A solar cell's efficiency could be far from this one.", "Spin–orbit coupling may invert these bands, which would make this spectrum's edge false.", "The remaining notes are on the crystal's structure and ground state.", "In r²SCAN+rVV10, a gap as narrow as this crystal's is often half the real one, or less."]}, "run_times": {"this_property": ["HSE06 single point with band energies (7 atoms, 75 k-points, bands at 5 k-points): 4.8 min on 32 vCPUs (Intel Xeon).", "HSE06 single point (7 atoms, 75 k-points): 2.1 min on 16 vCPUs (Intel Xeon).", "r²SCAN+rVV10 single point with independent-particle optics, 2 runs (7 atoms, 147 k-points): 47 s (1 k-point for the optics, 23 empty bands) and 7.4 min (58 empty bands, k·p interpolation between the k-points) on 4 vCPUs (Intel Xeon).", "Together these used 3.7 vCPU-hours."]}}